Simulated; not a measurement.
{"formula": "C8H20Br4N2Pb", "space_group": "P2_1/c", "property": "relaxed structure and formation energy", "method": {"name": "r²SCAN+rVV10", "program": "dft", "known_error": "On molecular and organic crystals with hydrogen in our tests, none with a Hubbard U, it put 14 formation energies 0.1 eV per atom below their measured enthalpies, and made volumes 5% too small, on average. Its competing phases and elements may have used any of our builds. Put on one zero, their energies agreed within 0.13 meV per atom in nine of ten, but about one magnetic run in fifty ended in another state."}, "notes": ["The values with spin–orbit coupling rest on a further run, with no atom moved. All the others leave it out.", "The hull is built from a list of measured and predicted phases of these elements, in the same method. Most of those were relaxed by a learned potential and then loosely by DFT, which in a few left the potential's cell as it was.", "Without spin–orbit coupling, which lowers free atoms of Tl, Pb, Bi and Po, the cohesive energy is too high.", "The formation energy leaves out zero-point energy, which matters with so much hydrogen, and in our tests those of compounds rich in N–H bonds lay 0.06 to 0.19 eV per atom below their measured enthalpies.", "An organic compound can lie far above the hull and still keep, since its bonds change only over high barriers.", "The groups are judged by their atoms' distances, and leave out bonds to metals.", "A label such as H1 counts that element's sites, in the structure's order.", "The formation energy is relative to N₂ molecules, H₂ molecules, fcc Pb, graphite and solid Br₂.", "Our list of phases has no other structure of this formula, so none was compared.", "Without spin–orbit coupling, the gap in r²SCAN+rVV10 of a halide of Tl or Pb is typically about 10% too narrow.", "With spin–orbit coupling a gap in r²SCAN+rVV10 is usually too narrow, so it needn't be nearer the real one than the gap without."], "values": {"formation_energy_eV_per_atom": -0.36, "energy_above_hull_meV_per_atom": 46, "cohesive_energy_eV_per_atom": 3.99, "band_gap_eV": 2.89, "gap_is_direct": true, "least_direct_gap_eV": 2.89, "density_g_per_cm3": 2.81, "volume_Å3_per_atom": 11.34, "magnetic_order": "none", "formation_energy_with_spin_orbit_eV_per_atom": -0.352, "band_gap_with_spin_orbit_eV": 1.98, "least_direct_gap_with_spin_orbit_eV": 1.98, "covalent_groups_of_non_metals_per_formula_unit": {"C8H20N2": 1}, "dimensions_of_bonding": 2, "is_polar": false, "nearest_neighbours_Å": {"N–H": 1.02, "H–C": 1.09, "H–Br": 2.32, "Pb–Br": 2.99}, "neighbours": {"N": "3 H (1 at 1.02 and 2 at 1.04 Å) and 1 C at 1.49 Å", "H1": "1 N at 1.02 Å, facing 1 Br at 2.57 Å (N–H···Br 134°)", "H2 and H4": "1 N at 1.04 Å, facing 1 Br at 2.32 to 2.34 Å (N–H···Br 165 to 170°)", "H3, H5, H6, H7, H8, H9 and H10": "1 C at 1.09 to 1.10 Å", "Pb": "6 Br (4 at 2.99 and 2 at 3.03 Å) [PbBr₆ octahedron, angles 84 to 96°]", "C1": "2 H at 1.09 Å (108° apart), 1 N at 1.49 Å and 1 C at 1.52 Å (N–C–C 111°)", "C2": "1 H at 1.10 Å and 3 C (1 at 1.52 and 2 at 1.53 Å)", "C3 and C4": "2 H at 1.09 to 1.10 Å (107° apart) and 2 C at 1.52 to 1.53 Å (C–C–C 111°)", "Br1": "1 H at 2.57 Å (bonded to another atom) and 2 Pb at 2.99 Å (Pb–Br–Pb 151°)", "Br2": "2 H at 2.32 and 2.34 Å (bonded to other atoms) and 1 Pb at 3.03 Å"}, "lowest_mixture_of_other_formulas": [{"formula": "CH4", "space_group": "I-43m", "share_of_atoms": 0.429, "formation_energy_eV_per_atom": -0.258, "structure_is_from": "the Materials Project"}, {"formula": "NH4Br", "space_group": "P-43m", "share_of_atoms": 0.343, "formation_energy_eV_per_atom": -0.6, "structure_is_from": "the Materials Project"}, {"formula": "C", "share_of_atoms": 0.143}, {"formula": "PbBr2", "space_group": "Pnma", "share_of_atoms": 0.086, "formation_energy_eV_per_atom": -1.055, "structure_is_from": "the Materials Project"}], "energy_above_that_mixture_meV_per_atom": 46}, "structure": {"cell": {"a": 11.909, "b": 8.15, "c": 8.235, "beta": 96.5}, "sites": [["N", "4e", 0.2035, 0.0803, 0.6221], ["H", "4e", 0.1184, 0.0579, 0.6119], ["H", "4e", 0.2158, 0.1973, 0.5783], ["H", "4e", 0.206, 0.5749, 0.9196], ["H", "4e", 0.2315, 0.0781, 0.7459], ["H", "4e", 0.2678, 0.6576, 0.1072], ["H", "4e", 0.3617, 0.1141, 0.4052], ["H", "4e", 0.3788, 0.6666, 0.7982], ["H", "4e", 0.4131, 0.1747, 0.6997], ["H", "4e", 0.4455, 0.7328, 0.9889], ["H", "4e", 0.4645, 0.5267, 0.2328], ["Pb", "2a", 0, 0, 0], ["C", "4e", 0.2613, 0.5475, 0.0313], ["C", "4e", 0.3759, 0.0112, 0.4917], ["C", "4e", 0.4336, 0.6267, 0.9065], ["C", "4e", 0.4523, 0.0719, 0.6415], ["Br", "4e", -0.0028, 0.685, 0.1864], ["Br", "4e", 0.2549, 0.0272, 0.0252]], "relaxed_in": "r²SCAN+rVV10", "before_relaxation": {"source": "a measured one from the Crystallography Open Database", "space_group": "P2_1/c", "cell": {"a": 12.104, "b": 8.195, "c": 8.216, "beta": 95.69}, "sites": [["N", "4e", 0.2034, 0.0758, 0.6121], ["H", "4e", 0.1356, 0.0356, 0.63], ["H", "4e", 0.1946, 0.1695, 0.5527], ["H", "4e", 0.2202, 0.5711, 0.9142], ["H", "4e", 0.2431, 0.0972, 0.7096], ["H", "4e", 0.2718, 0.6498, 0.0834], ["H", "4e", 0.3675, 0.1095, 0.4129], ["H", "4e", 0.3907, 0.6499, 0.7965], ["H", "4e", 0.4131, 0.1569, 0.6942], ["H", "4e", 0.4442, 0.7192, 0.9688], ["H", "4e", 0.4581, 0.5261, 0.2193], ["Pb", "2a", 0, 0, 0], ["C", "4e", 0.264, 0.5472, 0.0197], ["C", "4e", 0.3776, 0.0131, 0.4876], ["C", "4e", 0.4364, 0.6206, 0.8989], ["C", "4e", 0.4499, 0.0661, 0.6411], ["Br", "4e", 0.0002, 0.6889, 0.1898], ["Br", "4e", 0.2484, 0.0297, 0.0193]]}}, "measured": ["Measured at 173 K: a = 12.104 Å, b = 8.195 Å, c = 8.216 Å and β = 95.69° (Rayner and Billing, Acta Crystallographica E, 2010; COD 2226322). The relaxed volume is 2.1% smaller. In the measured cell, the relaxed fractional coordinates put every atom but H within 0.11 Å of its measured place, and every H within 0.39 Å. A measured place of H is often rough, above all where it was found with X-rays, which hardly see H and put it too near the atom that it is bonded to."], "notes_on_the_results": {"notes": ["DFT reaches this structure both by itself and after a learned potential has taken the relaxation's first steps. No distortion of lower symmetry was looked for, except any that an order of spins or orbitals brings, so the crystal may be unstable against one.", "Through its 6 Br, Pb shares corners with 4 Pb (Pb–Br–Pb 151°). That count leaves out N and C.", "The strongest bonds, judged by their lengths, form layers and separate C₈H₂₀N₂ groups, and the shortest contact between those is H–Br at 2.32 Å. Between atoms other than H it is N–Br at 3.34 Å.", "No moments survive from a start with parallel spins.", "The band gap is direct, at the zone-boundary point k = (0.5, 0, 0). The conduction bands are as low at Γ, to within 0.01 eV. Here k is in the reciprocal axes of the conventional cell."]}, "run_times": {"relaxation_and_ground_state": ["The learned potential PET-MAD, first guess at the structure, which DFT may not use (70 atoms): 37 s on 4 vCPUs (AMD EPYC).", "r²SCAN+rVV10 single point, 3 runs (70 atoms): from 7 s (8 k-points) to 15 s (12 k-points, spin-polarised) on 16 vCPUs (AMD EPYC), summing to 35 s.", "r²SCAN+rVV10 relaxation, 3 runs (70 atoms): from 15 s (8 k-points, 8 steps) to 26 s (12 k-points, 9 steps) on 16 vCPUs (AMD EPYC), summing to 61 s.", "r²SCAN+rVV10 single point with band energies, 2 runs (70 atoms, 12 k-points): 18 s (bands at 29 k-points) and 30 s (bands at 80 k-points) on 16 vCPUs (AMD EPYC).", "r²SCAN+rVV10+SOC single point with band energies, 2 runs (70 atoms, 8 k-points): 25 s (bands at 12 k-points) and 32 s (with a search for the band edges over many further k-points) on 16 vCPUs (AMD EPYC).", "Together these used 56 vCPU-minutes."]}}